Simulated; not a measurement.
{"formula": "Li3TlTiS4", "space_group": "P-43m", "property": "point defect", "of": {"defect": "Eu on Li's site"}, "method": {"name": "HSE06 supercell at one k-point, with the atoms held where r²SCAN+rVV10 left them after a search in PBEsol, and corrected for its size", "program": "VASP 6.6.1, with our DFT code for the band gap and the permittivities, and pydefect 0.10.1 for the correction", "known_error": "Levels of a 4f shell weren't checked against measurement, but in r²SCAN Eu's lay 1.1 and 2.9 eV nearer the valence band, in two crystals, than an empirical model of spectra puts them."}, "notes": ["Charges from +2 to −2 were calculated, in a supercell of 54 atoms whose images lie 10.5 Å apart. There, at one mean-value k-point, away from Γ, VASP relaxed 16 defect structures with PBEsol, and then, with r²SCAN+rVV10, the best at each charge that the defect held. A relaxation stops, often at its first step in the second functional, once it is predicted to gain under 4 meV more in the first or 8 meV in the second, and that gain is counted. One that runs out of steps may have up to 50 meV left. The size correction (after Kumagai and Oba) uses a static permittivity of 7.6.", "Each charge's spin was set by Hund's rule.", "The remaining notes are on the crystal's structure and ground state.", "The gap in r²SCAN+rVV10 is typically 20 to 30% too narrow, by our tests."], "caution": "Some of these results are doubtful; see the notes after them.", "values": {"stable_charges": null, "transition_levels": null}, "structure": {"cell": {"a": 6.075}, "sites": [["Li", "3c", 0, 0.5, 0.5], ["Tl", "1a", 0, 0, 0], ["Ti", "1b", 0.5, 0.5, 0.5], ["S", "4e", 0.2869, 0.2869, 0.2869]], "relaxed_in": "r²SCAN+rVV10", "starting_structure": "a calculated one, made by putting other elements into a structure from the Materials Project or the Crystallography Open Database and relaxing it with the learned potential PET-OMat"}, "ground_state": {"method": "r²SCAN+rVV10", "program": "our DFT code", "energy_above_hull_meV_per_atom": 75, "magnetic_order": "none"}, "notes_on_the_results": {"notes": ["VASP then ran HSE06 on four of the defect's structures and on the perfect cell, with the atoms held. Those are the states that were stable in r²SCAN or might become so, with any other spin that lay lowest in PBEsol but that neither of the two could hold, and the hybrid hasn't tested any other charge. The valence-band top is the perfect cell's highest level, moved by r²SCAN's step from its k-point to the true top, and the gap of 3.6 eV is HSE06's by our DFT code. These values leave out spin–orbit coupling, which narrows the ground state's gap by 0.07 eV.", "Its levels in HSE06 aren't settled, since not every run finished soundly.", "Counting from the valence-band top, the study from r²SCAN+rVV10's energies, in the same gap, has (+2/+1) at 0.46 eV; (+1/0) at 2.61 eV; (0/−1) at 3.21 eV.", "These further numbers aren't settled. By HSE06's own states, at +1, 0 and −1, (+1/0) lies 0.86 eV below the conduction-band bottom, and (0/−1) lies 0.61 eV below the conduction-band bottom."]}, "run_times": {"this_property": ["Our DFT code, r²SCAN single point, 2 runs (9 atoms): 7 s (256 k-points) and 8 s (54 k-points) on 4 vCPUs (AMD EPYC).", "Our DFT code, r²SCAN single point with band energies, 3 runs (9 atoms): from 8 s (54 k-points, bands at 19 k-points) to 8 s (5×5×5 k-mesh, bands at 4 k-points) on 4 vCPUs, summing to 24 s.", "Our DFT code, HSE06 single point with band energies, 2 runs (9 atoms, 54 k-points): 23 s (bands at 2 k-points) and 30 s (bands at 1 k-point) on 16 vCPUs (Intel Xeon).", "Our DFT code, r²SCAN DFPT Γ-point phonons, permittivity and Born charges with their ground state (9 atoms, 5×5×5 k-mesh, further k-points of its own for the field's response): 20 s on 16 vCPUs (Intel Xeon).", "pydefect, finite-size charge corrections, 17 runs: 2 to 3 s each on 4 vCPUs (AMD EPYC), summing to 36 s.", "Its runs, timed or not, include those on the perfect crystal, and the semilocal search for the defect's structures."]}}